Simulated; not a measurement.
{"formula": "TeSe", "space_group": "Fm-3m", "property": "plasma frequency and Fermi velocity", "method": {"name": "r²SCAN+rVV10", "program": "The DFT code and BoltzTraP2 26.3.1", "known_error": "In our tests on 28 metals, its plasma frequencies missed the measured ones by 13% in the median and were mostly too high, most of all in the magnets Fe and FeSn, at 1.7 and 2.6 times the measured."}, "notes": ["BoltzTraP2 interpolated the bands from 328 irreducible k-points. The sums over the Fermi surface are at 300 K, without spin–orbit coupling. The plasma frequency is Drude's, unscreened. All electrons are taken to have one mean free path λ, which isn't calculated. Correlations that make electrons heavier are left out."], "caution": "The crystal's structure or ground state is in some doubt; see the notes after the results.", "structure": {"cell": {"a": 5.978}, "sites": [["Te", "4a", 0, 0, 0], ["Se", "4b", 0.5, 0.5, 0.5]], "relaxed_in": "r²SCAN+rVV10", "starting_structure": "a calculated one from the Alexandria database"}, "values": {"plasma_frequency_eV": 11.47, "rms_fermi_velocity_1e5_m_per_s": 16.1, "resistivity_times_mean_free_path_1e-16_ohm_m2": 6.05}, "ground_state": {"method": "r²SCAN+rVV10", "program": "dft", "energy_above_hull_meV_per_atom": 129, "magnetic_order": "none"}, "notes_on_the_results": {"notes": ["On their own k-mesh, these sums have 0.52 states per eV and atom at the Fermi level.", "The remaining notes are on the crystal's structure and ground state.", "Another structure of this formula, one from the Materials Project in space group P1, whose strongest bonds, judged by their lengths, form chains, lies 127 meV per atom below the crystal."]}, "run_times": {"this_property": ["r²SCAN+rVV10 single point with band energies, 5 runs (2 atoms, 9×9×9 k-mesh): from 4 s (bands at 56 k-points) to 7 s (bands at 320 k-points) on 4 vCPUs, summing to 29 s.", "BoltzTraP2, band interpolation and Boltzmann transport, 3 runs (2 atoms, 3 bands): from 7 s (328 irreducible k-points) to 8 s (145 irreducible k-points) on 4 vCPUs (Intel Xeon), summing to 23 s.", "Together these used 3.5 vCPU-minutes."]}}